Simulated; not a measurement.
{"formula": "CoRh2Se2", "space_group": "Ibam", "property": "magnetocrystalline anisotropy and orbital moments", "method": {"name": "r²SCAN with spin–orbit coupling, in the projected form, by second variation, summed by tetrahedra", "program": "dft", "known_error": "On 20 ferromagnetic metals in our tests, given their measured structures and orders, it had the measured easy direction for 16 and the anisotropy constant within a factor of two for 10, but another order can reverse its sign. r²SCAN has no unique form for spins that can tilt. On 60 random magnets with small cells, in the DFT code but with smearing, older PAW data and coarser k-meshes, the spin–orbit part in its multicollinear form, which we trust less, differed from the projected form's by a median of 21%, and had the other sign for 6. In the projected form, second variation came within 10% of self-consistent runs for 56 of the 58 of those that had both."}, "notes": ["The anisotropy is for 0 K, and includes the dipolar energy. We haven't tested the orbital moments against measurements.", "The remaining notes are on the crystal's structure and ground state.", "r²SCAN can give a metal moments that are too large, or that the real one lacks, and can choose the wrong order.", "r²SCAN puts the magnetic metals Cr, Fe and Co too low in energy beside many of their compounds, so this crystal's energy above the hull may be too high."], "caution": "Some of these results are doubtful; see the notes after them.", "values": {"anisotropy_constant_MJ_per_m3": 0.049, "anisotropy_energy_meV_per_magnetic_atom": 0.023, "easy_axis": "b", "hard_axis": "a", "direction_is_clear_of_the_k_point_error": true, "orbital_moments_μB": {"spins along b": {"Co": 0.043, "Rh": 0.007}, "spins along c": {"Co": 0.057, "Rh": 0.006}}}, "structure": {"cell": {"a": 5.878, "b": 10.387, "c": 4.912}, "sites": [["Co", "4a", 0, 0, 0.25], ["Rh", "8j", 0.1251, 0.3874, 0], ["Se", "8j", 0.2228, 0.1479, 0]], "relaxed_in": "r²SCAN", "starting_structure": "a calculated one from the Alexandria database"}, "ground_state": {"method": "r²SCAN", "program": "dft", "energy_above_hull_meV_per_atom": 153, "magnetic_order": "antiferromagnetic"}, "notes_on_the_results": {"notes": ["In the calculated order, spins are parallel out to 5.88 Å, and opposed in all of the Co–Co pairs at 5.97 Å and in none at 6.37 Å. The real crystal's pattern can be another.", "Spin–orbit coupling is added to the collinear state by second variation. In r²SCAN the spin moments within atomic spheres are Co ±1.17, Rh ±0.09 μB.", "The easiest direction is b. Spins along c cost 0.0229 meV per magnetic atom more, and along a, the hardest, 0.3308. The barrier between the first two is K = 0.049 MJ/m³, to within about 0.020 from the k-points and how they are summed.", "In meV per magnetic atom, the energy along c less that along b is made of +0.0323 from spin–orbit coupling in second variation with smearing, +0.0108 from removing the smearing and −0.0202 from the dipolar fields between the atoms (without a sample's shape). Half the change in each element's spin–orbit energy is Co −0.0071, Rh +0.1013, Se −0.0635. That splits what two elements cause together equally between them, and would add up to the first part if second order were exact.", "Orbital moments are means over a site's atoms, projected on orthogonalised (Löwdin) atomic orbitals, in second variation, and positive where parallel to the atom's spin.", "The elements' parts nearly cancel, so second variation may be far off a self-consistent result.", "The dipolar part is summed over the spin density of the run without spin–orbit coupling. It leaves out each atom's field on itself, taking an atom to be all the points that lie nearest to it.", "In its projected form, r²SCAN sees the spin density only along the direction that is being tested, so a tilt of the spins away from that direction has no exchange field.", "The finest k-mesh has 1,024 points. The directions' energies are summed on it by tetrahedra, which have no smearing but converge more slowly with the k-mesh. The density, the spin and orbital moments and the elements' shares have a Gaussian smearing of 0.1 eV. The PAW data and the cutoff, of 561 eV, are the defaults of the DFT code."]}, "run_times": {"this_property": ["r²SCAN single point (20 atoms, 128 k-points, spin-polarised): 67 s on 8 vCPUs (Intel Xeon).", "NumPy and SciPy, dipolar sum over the spin density: 12 s on 8 vCPUs (Intel Xeon).", "r²SCAN single point with force-theorem magnetic anisotropy, continued from the converged state, 2 runs (20 atoms, 128 k-points, spin-polarised): 4.1 min and 14 min (1,024-point k-mesh for the non-self-consistent bands) on 8 vCPUs (Intel Xeon).", "Together these used 2.6 vCPU-hours."]}}